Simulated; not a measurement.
{"formula": "Pt0.619W0.381Se2", "space_group": "P-3m1", "property": "random alloy", "of": {"alloy": "Pt1-xWxSe2", "x": 0.381}, "method": {"name": "r²SCAN+rVV10 on a special quasirandom cell of 63 atoms, at 0 K and without the entropy of mixing; the gap is HSE06's without spin–orbit coupling, from that cell's highest filled level to its lowest empty one", "program": "The DFT code, and icet 4.0 for the arrangement", "known_error": "In our tests on nine compounds of Pd, Pt or Ir without moments, none an oxide, fluoride or chloride, HSE06 missed the measured gap by 0.3 eV on average, either way."}, "notes": ["Those differ slightly, which adds to the error of any difference between the runs, and can by itself fail a check.", "The gap is that of one small arrangement, whose outermost levels may lie on a few atoms, so it can differ in a larger cell.", "Neither end member was found to have moments, and the cell was calculated without spin.", "Spin–orbit coupling is left out, which may narrow the gap.", "The distances are means over each shared site's 6 nearest atoms.", "The formation energy is relative to fcc Pt, bcc W and trigonal Se.", "Our list of phases has no other structure of this formula, so none was compared."], "caution": "Some of these results are doubtful; see the notes after them.", "structure": {"cell": {"a": 3.573, "c": 6.043}, "sites": [[{"Pt": 0.619, "W": 0.381}, "1a", 0, 0, 0], ["Se", "2d", "1/3", "2/3", 0.2394]], "relaxed_in": "r²SCAN+rVV10", "starting_structure": "one between the relaxed PtSe2 and WSe2, both begun in the structure of PtSe2, which is a measured one from the Crystallography Open Database"}, "values": {"band_gap_eV": 0.44, "mixing_energy_meV_per_atom": -2.4, "interaction_parameter_eV_per_shared_site": -0.03, "formation_energy_eV_per_atom": -0.402, "density_g_per_cm3": 8.67, "volume_Å3_per_atom": 22.26, "volume_above_vegards_law_percent": 5.2, "mean_nearest_neighbour_distances_Å": {"Pt–Se": 2.52, "W–Se": 2.58}}, "ground_state": {"method": "r²SCAN+rVV10", "program": "dft", "energy_above_hull_meV_per_atom": 106}, "notes_on_the_results": {"notes": ["WSe2 keeps this space group, but differs much from PtSe2 in its atoms' places or its cell's shape, and the mixing energy and Vegard's law are taken from that form.", "By a learned potential, WSe2 would distort in this structure and gain 169 meV per atom. Its energy and volume leave that out, while the alloy's cell was free to distort, so the mixing energy may be too low, and the departure from Vegard's law may be the distortion's.", "Among measured and predicted phases the hull is of PtSe2 (P-3m1) and WSe2 (P6_3/mmc), and lies 108 meV per atom below those end members.", "Two W atoms in the cell lie only 2.75 Å apart, against 3.51 for the nearest two of Pt, so its values may be those of bonded pairs.", "The structure is the supercell's average, in PtSe2's symmetry, and the atoms lie up to 0.60 Å from its sites. A learned potential took the relaxation's first steps, and DFT finished it."]}, "run_times": {"this_property": ["r²SCAN+rVV10 single point, 11 runs: from 4 s (3 atoms, 700 k-points, light settings) to 12 s (6 atoms, 288 k-points, spin-polarised, light settings) on 4 vCPUs, summing to 82 s.", "r²SCAN+rVV10 single point, 3 runs: from 8 s (6 atoms, 288 k-points, spin-polarised, light settings) to 6.4 min (63 atoms, 80 k-points) on 16 vCPUs (AMD EPYC), summing to 6.7 min.", "r²SCAN+rVV10 relaxation, 7 runs (3 atoms): from 8 s (288 k-points, 8 steps) to 38 s (3,888 k-points, 6 steps) on 4 vCPUs, summing to 2.0 min.", "r²SCAN+rVV10 relaxation, 2 runs: 10 s (3 atoms, 4,000 k-points, 6 steps) and 8.3 min (63 atoms, 36 k-points, 7 steps) on 16 vCPUs (AMD EPYC).", "r²SCAN+rVV10 single point with band energies, 4 runs (3 atoms, 864 k-points): from 6 s (bands at 14 k-points) to 18 s (bands at 1,251 k-points) on 4 vCPUs, summing to 45 s.", "r²SCAN+rVV10 single point with band energies, 2 runs (63 atoms, 18 k-points): 7.2 min (bands at 68 k-points) and 8.8 min (bands at 97 k-points) on 16 vCPUs (AMD EPYC).", "r²SCAN+rVV10 single point with density of states (3 atoms, 2,673 k-points): 13 s on 4 vCPUs (Intel Xeon 6975P-C).", "r²SCAN+rVV10+SOC single point with density of states (3 atoms, 2,673 k-points): 25 s on 4 vCPUs (Intel Xeon 6975P-C).", "r²SCAN+rVV10+SOC single point with band energies (3 atoms, 2,673 k-points, bands at 11 k-points): 55 s on 4 vCPUs (Intel Xeon Platinum 8259CL).", "The learned potential PET-MAD, first guess at the structure, which DFT may not use (3 atoms): 9 s on 4 vCPUs (AMD EPYC).", "The learned potential PET-MAD, relaxations of the shaken end members, with the choice of their supercell, 2 runs: 39 s (63 atoms) and 1.7 min (105 atoms) on 4 vCPUs (Intel Xeon).", "HSE06 single point with band energies (3 atoms, 245 k-points, bands at 9 k-points): 13 s on 16 vCPUs (AMD EPYC).", "HSE06 single point with band energies, 2 runs (63 atoms, 4 k-points): 5.6 min (bands at 3 k-points) and 12 min (bands at 7 k-points) on 32 vCPUs (AMD EPYC).", "HSE06 single point with band energies (3 atoms, 243 k-points, bands at 9 k-points): 47 s on 16 vCPUs (AMD EPYC).", "icet and the learned potential PET-MAD, search for a special quasirandom structure, and its relaxation to start DFT from (63 atoms): 51 s on 4 vCPUs (Intel Xeon).", "r²SCAN+rVV10 relaxation, unconverged (63 atoms, 36 k-points, 6 steps): 10 min on 16 vCPUs (AMD EPYC).", "HSE06 single point (63 atoms, 4 k-points): 25 min on 32 vCPUs (AMD EPYC).", "Together these used 34 vCPU-hours.", "Of these, the runs added for a random alloy's supercell (methods run: r²SCAN+rVV10, a learned potential, HSE06) used 34 vCPU-hours.", "A calculation may also rest on runs that weren't added for it.", "Its runs, timed or not, include those on its pure end members."]}}